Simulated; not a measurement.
{"material": "amorphous B₀.₆Si₀.₄O₁.₂₄N₀.₃₁ on 4H-SiC", "family": "amorphous insulators on GaN and silicon carbide", "design": {"channel": "4H-SiC", "host": "B", "guest": "Si", "share": 0.4, "nitrogen": 0.2}, "what": "band alignment of amorphous B₀.₆Si₀.₄O₁.₂₄N₀.₃₁ on 4H-SiC(0001)", "method": "The line-up is the mean of 10 stacks in r²SCAN, and the insulator's edges are the median of 6 vibrating cells in dielectric-dependent PBE0. All were quenched with the learned potential PET-MAD. The channel's edges are HSE06's, with spin–orbit coupling. The code is our DFT code, but for the channel's lattice and spin–orbit shift and the permittivity, which are VASP's. The interfaces are abrupt, with no interlayer. A stack has a gap if r²SCAN gives it over 0.3 eV at its one k-point. The others are averaged in, and the barriers are unsound if they are the majority. The optical permittivity is from r²SCAN in VASP.", "check_against_measurements": {"summary": "Barriers for holes were compared with 18 photoemission values from three groups, mostly of simple oxides on GaN. A change of insulator within one group's values was 0.63 eV off, against 1.03 eV for predicting no change, but among the metal oxides alone it was hardly better than predicting no change. Barriers for electrons failed the same check (1.6 eV off, no better than no change), and oxynitrides, the interface's own dipole and the other properties are unchecked.", "properties": {"barrier for holes": {"bar": "missed, with an error in a change of 0.63 eV, where 0.5 was allowed and predicting no change gives 1.03", "least_change_taken_as_resolved": "0.65 eV"}}, "failed": {"barrier for electrons": "an error in a change of 1.63 eV, against a bar of 0.50 and 1.60 for predicting no change"}}, "known_limit": "Against 12 measured cases on GaN and SiC, ten of this method's conduction edges were within about 0.8 eV, as often high as low. MgO's was about 3 eV too low, and that of an oxide of Al and Ti 1.5 eV too high. So a change in the barrier for electrons between insulators was no better than predicting none.", "caveats": ["By our own rule, a cell is partly crystallised if its cations' strongest Bragg peak is over half a perfect crystal's. Glassy ones have 0.15 to 0.4 of it, and some lie between.", "The hybrid's gaps of these glasses can miss those of real films by about 2 eV either way. Silica's is 9.9 eV against a measured 8.9 (Afanas'ev and Stesmans, 2000), and MgO's barriers on GaN are 2.3 eV for holes and 0.1 for electrons, against a measured 1.2 and 2.8 (Supardan and colleagues, 2019)."], "percent_of_stacks_with_a_gap": 100.0, "channel_gap_ev": 3.137, "values": {"electron_barrier_ev": 3.29, "hole_barrier_ev": 1.829, "insulator_gap_ev": 8.256, "density_g_cm3": 2.01, "optical_permittivity": 2.338}, "standard_errors_of_sampling": {"electron_barrier_ev": 0.232, "hole_barrier_ev": 0.21, "insulator_gap_ev": 0.181, "density_g_cm3": 0.021, "optical_permittivity": 0.021}, "partly_crystallised_but_counted_with_the_rest": {"stacks": "0 of 10", "cells_of_the_glass": "0 of 6"}, "definitions": "The barrier for holes is the channel's valence edge less the insulator's, and that for electrons is the insulator's conduction edge less the channel's. By our own rule, the glass's valence edge passes over one filled level for every 20 anions, which in oxides usually puts it 0.2 to 0.7 eV under the highest, and with nitrogen can put it further. Its conduction edge passes over up to as many empty levels that are spread over fewer than ten atoms.", "run_times": ["r²SCAN and HSE06 on the channel's crystal in our DFT code (8 atoms): 8 s on 16 vCPUs (Intel Xeon).", "melt, quench and vibrations of the glass with PET-MAD, 6 runs (127 atoms): 1,060 to 2,580 s each on 4 vCPUs (AMD EPYC, Intel Xeon).", "r²SCAN relaxation of the glass in our DFT code, 6 runs (127 atoms): 140 to 562 s each on 16 vCPUs (AMD EPYC, Intel Xeon).", "levels of the glass in our DFT code, once with HSE06 and twice with dielectric-dependent PBE0, 6 runs (127 atoms): 195 to 533 s each on 16 vCPUs (AMD EPYC, Intel Xeon).", "melt and quench of the insulator on the channel with PET-MAD, 10 runs (301 atoms): 1,442 to 1,920 s each on 16 vCPUs (AMD EPYC).", "r²SCAN relaxation of the stack in our DFT code, 10 runs (397 atoms): 158 to 497 s each on 16 vCPUs (AMD EPYC, Intel Xeon)."]}